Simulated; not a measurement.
{"formula": "TaIrZn", "space_group": "Cmcm", "property": "plasma frequency and Fermi velocity", "method": {"name": "r²SCAN", "program": "The DFT code and BoltzTraP2 26.3.1", "known_error": "In our tests on 28 metals, its plasma frequencies missed the measured ones by 13% in the median and were mostly too high, most of all in the magnets Fe and FeSn, at 1.7 and 2.6 times the measured."}, "notes": ["BoltzTraP2 interpolated the bands from 372 irreducible k-points. The sums over the Fermi surface are at 300 K, without spin–orbit coupling. The plasma frequency is Drude's, unscreened. All electrons are taken to have one mean free path λ, which isn't calculated. Correlations that make electrons heavier are left out."], "structure": {"cell": {"a": 4.249, "b": 8.738, "c": 5.064}, "sites": [["Ta", "4c", 0, 0.2885, 0.25], ["Ir", "4c", 0, 0.6101, 0.25], ["Zn", "4a", 0, 0, 0]], "relaxed_in": "r²SCAN", "starting_structure": "a calculated one, made by putting other elements into a structure from the Materials Project or the Crystallography Open Database and relaxing it with the learned potential PET-OMat"}, "values": {"plasma_frequency_eV": 4.25, "rms_fermi_velocity_1e5_m_per_s": 5.08, "resistivity_times_mean_free_path_1e-16_ohm_m2": 14.8, "lowest_plasma_frequency_eV": 3.96, "highest_plasma_frequency_eV": 4.4, "resistivity_times_mean_free_path_along_best_axis_1e-16_ohm_m2": 12.9, "resistivity_times_mean_free_path_along_worst_axis_1e-16_ohm_m2": 17.4}, "ground_state": {"method": "r²SCAN", "program": "dft", "energy_above_hull_meV_per_atom": 0, "magnetic_order": "none"}, "notes_on_the_results": {"notes": ["The plasma frequency is 4.40 eV along a, 4.39 along b and 3.96 along c, with a root mean square of 4.25. On their own k-mesh, these sums have 0.42 states per eV and atom at the Fermi level.", "The resistivity times λ is 12.9 × 10⁻¹⁶ Ω m² along b, 14.7 along a and 17.4 along c, with a harmonic mean of 14.8."]}, "run_times": {"this_property": ["r²SCAN single point with band energies, 2 runs (6 atoms, 480 k-points): 21 s (bands at 156 k-points) and 28 s (bands at 320 k-points) on 4 vCPUs (AMD EPYC).", "r²SCAN single point with band energies (6 atoms, 480 k-points, bands at 372 k-points): 9 s on 16 vCPUs (AMD EPYC).", "BoltzTraP2, band interpolation and Boltzmann transport, 2 runs (6 atoms, 4 bands): 8 s (156 irreducible k-points) and 8 s (372 irreducible k-points) on 4 vCPUs (AMD EPYC).", "Together these used 6.7 vCPU-minutes."]}}